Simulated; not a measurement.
{"formula": "Ba3(UO2)2(As2O7)(AsO4)2", "space_group": "C2/c", "property": "refractive index and optical absorption", "method": {"name": "r²SCAN by independent particles, moved to HSE06's gap, without excitons, local fields, phonons or spin–orbit coupling", "program": "dft", "known_error": "In our tests on 54 crystals with direct gaps over 1.2 eV, it missed the refractive index measured below the gap by 3% on average, while Abbe numbers were about a quarter too high, and absorption near the edge was often only half the measured."}, "notes": ["The onsets share the error of HSE06's gap.", "Coordinates of k are in the reciprocal axes of the conventional cell.", "The remaining notes are on the crystal's structure and ground state.", "Where empty 5f levels set the gap, that in r²SCAN can be far narrower than a hybrid functional's, and we haven't tested it against measurement.", "With spin–orbit coupling a gap in r²SCAN is usually too narrow, so it needn't be nearer the real one than the gap without."], "caution": "Some of these results are doubtful; see the notes after them.", "values": {"refractive_index_at_long_wavelengths": 1.78, "electronic_permittivity": 3.17, "refractive_index_at_589_nm": 1.81, "refractive_index_at_589_nm_by_polarisation": {"at 41° from a": 1.77, "along b": 1.79, "at 36° from c": 1.85}, "birefringence_at_long_wavelengths": 0.08, "birefringence_at_589_nm": 0.077, "abbe_number": 42, "onset_of_direct_absorption_at_1_per_μm_eV": 4.57, "onset_above_band_gap_eV": 0.05, "onset_of_direct_absorption_at_10_per_μm_eV": 5.01, "direct_absorption_at_589_nm_per_μm": 0, "efficiency_of_an_ideal_solar_cell_0.5_μm_thick_by_direct_absorption_percent": 0.0}, "structure": {"cell": {"a": 19.189, "b": 9.636, "c": 9.636, "beta": 95.25}, "sites": [["Ba", "4e", 0, 0.1186, 0.25], ["Ba", "8f", 0.1321, 0.4586, 0.6053], ["U", "8f", 0.182, 0.0331, 0.0754], ["As", "8f", 0.0408, 0.2498, 0.9059], ["As", "8f", 0.1894, 0.2503, 0.3244], ["O", "4e", 0, 0.8222, 0.25], ["O", "8f", 0.0183, 0.3069, 0.4915], ["O", "8f", 0.0731, 0.0966, 0.9712], ["O", "8f", 0.0954, 0.3728, 0.8635], ["O", "8f", 0.1257, 0.2572, 0.1912], ["O", "8f", 0.1331, 0.0395, 0.7074], ["O", "8f", 0.1595, 0.1788, 0.4679], ["O", "8f", 0.212, 0.4141, 0.3696], ["O", "8f", 0.2321, 0.105, 0.9454], ["O", "8f", 0.2484, 0.3478, 0.7382]], "relaxed_in": "r²SCAN", "starting_structure": "a measured one from the Crystallography Open Database"}, "ground_state": {"method": "r²SCAN", "program": "dft", "energy_above_hull_meV_per_atom": 0, "magnetic_order": "none"}, "notes_on_the_results": {"notes": ["Every transition is moved up by 1.78 eV, which makes the least direct gap 4.52 eV, as in HSE06. That is also its band gap.", "The transition across r²SCAN's least direct gap, at a point near k = (0, 0.5, 0), is forbidden or nearly so: its Kane energy 2|p|²/m is under 0.01 eV. No transition at that point up to 3.0 eV higher has a mean Kane energy of 1 eV.", "Some polarisation reaches 1 per μm at 4.55 eV, and at 4.76 eV all of them do, a spread of 0.21 eV. The first polarisation lies along b and the last at 33° from c, 90° apart.", "Up to 12 eV, the mean ε₂, smoothed by 0.1 eV, has peaks of 1.2 at 5.3 eV and 3.3 at 9.7 eV.", "With an empty 5f shell, the real absorption can begin far under HSE06's gap. UO₃'s begins about 1 eV under it (Wei et al., Chem. Sci. 16, 6744, 2025), and uranyl salts absorb from 2.5 eV (Skrodzki et al., Sci. Rep. 8, 11629, 2018), though our HSE06 gives UO₂F₂ a gap of 5.0 eV. If p, d or f levels of uranium form a band edge, spin–orbit coupling mixes them, which can brighten a weak or forbidden transition, though not one that parity forbids, and can shrink the spread between polarisations. r²SCAN misplaces the f levels of uranium, so the transitions from or to them are unreliable.", "Spin–orbit coupling, which is left out, narrows the least direct gap by 0.22 eV, and may move the onsets by as much.", "A uranyl group also absorbs light from about 2.5 eV (Skrodzki et al., 2018, Sci. Rep. 8, 11629), by an excitation within the group, which a band gap leaves out.", "The remaining notes are on the crystal's structure and ground state.", "The ground state's band edges weren't searched for again with spin–orbit coupling, so its gap with that may be too wide."]}, "run_times": {"this_property": ["HSE06 single point with band energies (56 atoms, 15 k-points, bands at 7 k-points): 14 min on 32 vCPUs (Intel Xeon).", "r²SCAN single point with independent-particle optics (56 atoms, 3×3×3 k-mesh, 491 bands, k·p interpolation between the k-points): 2.5 min on 16 vCPUs (Intel Xeon).", "r²SCAN single point with independent-particle optics (56 atoms, 3×3×3 k-mesh, 1 k-point for the optics, 169 empty bands): 69 s on 16 vCPUs (Intel Xeon).", "Together these used 8.5 vCPU-hours."]}}